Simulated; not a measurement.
{"formula": "K2Zr(IO3)6", "space_group": "R-3", "property": "relaxed structure and formation energy", "method": {"name": "r²SCAN", "program": "our DFT code", "known_error": "On oxides and halides in our tests, it missed measured formation enthalpies by 0.07 eV per atom and volumes by 1% on average. Its competing phases and elements may have used any of our builds. Put on one zero, their energies agreed within 0.13 meV per atom in nine of ten, but about one magnetic run in fifty ended in another state."}, "notes": ["A learned potential took the relaxation's first steps, and DFT finished it. No distortion of lower symmetry was looked for, except any that an order of spins or orbitals brings, so the crystal may be unstable against one.", "The values with spin–orbit coupling rest on a further run, with no atom moved. All the others leave it out. In our tests on six compounds, our DFT code and VASP differed by 0.01 eV per atom on average in the coupling's effect on the formation energy.", "The hull is built from a list of measured and predicted phases of these elements, in the same method. Most of those were relaxed by a learned potential and then loosely by DFT, which in a few left the potential's cell as it was.", "In our tests the cohesive energies of 22 transition metals missed by 0.4 eV per atom on average, and a compound carries its elements' errors in proportion.", "A label such as O1 counts that element's sites, in the structure's order.", "Our list of phases has no other structure of this formula, so none was compared.", "The gap in r²SCAN is typically 20 to 30% too narrow, by our tests."], "values": {"formation_energy_eV_per_atom": -0.951, "energy_above_hull_meV_per_atom": 0, "cohesive_energy_eV_per_atom": 3.4, "band_gap_eV": 3.86, "gap_is_direct": false, "least_direct_gap_eV": 4.05, "density_g_per_cm3": 4.65, "volume_Å3_per_atom": 16.11, "magnetic_order": "none", "formation_energy_with_spin_orbit_eV_per_atom": -0.937, "band_gap_with_spin_orbit_eV": 3.81, "least_direct_gap_with_spin_orbit_eV": 3.97, "dimensions_of_bonding": 3, "is_polar": false, "nearest_neighbours_Å": {"I–O": 1.81, "Zr–O": 2.08, "K–O": 2.88}, "neighbours": {"K": "9 O (3 at 2.88, 3 at 2.94 and 3 at 2.98 Å)", "Zr": "6 O at 2.08 Å [ZrO₆ octahedron, angles 86 to 94°]", "I": "4 O (2 at 1.81, 1 at 1.87 and 1 at 2.49 Å) [IO₃ trigonal pyramid]", "O1": "1 I at 1.81 Å and 1 K at 2.88 Å", "O2": "1 I at 1.87 Å, 1 Zr at 2.08 Å (I–O–Zr 139°) and 1 K at 2.98 Å", "O3": "2 I at 1.81 and 2.49 Å (125° apart) and 1 K at 2.94 Å"}, "shortest_distances_of_other_pairs_Å": {"K–Zr": 3.76, "K–K": 3.96}, "lowest_mixture_of_other_formulas": [{"formula": "Zr(IO3)4", "space_group": "P4/n", "share_of_atoms": 0.63, "formation_energy_eV_per_atom": -0.89, "structure_is_from": "the Materials Project"}, {"formula": "KIO3", "space_group": "R3", "share_of_atoms": 0.37, "formation_energy_eV_per_atom": -0.994, "structure_is_from": "the Materials Project"}], "energy_above_that_mixture_meV_per_atom": -22}, "structure": {"cell": {"a": 11.453, "c": 11.488}, "sites": [["K", "6c", 0, 0, 0.3277], ["Zr", "3a", 0, 0, 0], ["I", "18f", 0.0094, 0.3936, 0.7814], ["O", "18f", 0.0498, 0.5772, 0.3555], ["O", "18f", 0.0538, 0.1625, 0.1115], ["O", "18f", 0.0738, 0.552, 0.1166]], "relaxed_in": "r²SCAN", "before_relaxation": {"source": "a calculated one from the Materials Cloud three-dimensional crystals database, as copied in the data set Massive Atomic Diversity", "space_group": "R-3", "cell": {"a": 11.315, "c": 11.254}, "sites": [["K", "6c", 0, 0, 0.3255], ["Zr", "3a", 0, 0, 0], ["I", "18f", 0.0084, 0.3884, 0.7841], ["O", "18f", 0.0472, 0.5809, 0.3661], ["O", "18f", 0.0621, 0.1632, 0.1147], ["O", "18f", 0.0818, 0.5498, 0.1138]]}}, "notes_on_the_results": {"notes": ["Through its 6 O, Zr shares corners with 6 I. Through its 4 O, I shares corners with 1 Zr and 2 I (I–O–I 125°). That count leaves out K.", "The formation energy is relative to bcc K, ω-Zr (lower in r²SCAN than its usual form), solid I₂ and O₂ molecules.", "No moments survive from a start with parallel spins.", "The band gap is indirect, from Γ to the zone-boundary point k = (0, 1, 0.5). The least direct gap lies at a point near k = (0.33, 0.5, 0.08). Here k is in the reciprocal axes of the conventional cell."]}, "run_times": {"relaxation_and_ground_state": ["The learned potential PET-MAD, first guess at the structure, which DFT may not use (27 atoms): 11 s on 4 vCPUs (Intel Xeon).", "Our DFT code, r²SCAN single point, 2 runs (27 atoms, 3×3×3 k-mesh): 14 s and 25 s (spin-polarised) on 4 vCPUs (AMD EPYC).", "Our DFT code, r²SCAN single point (27 atoms, 100 k-points): 11 s on 16 vCPUs (AMD EPYC).", "Our DFT code, r²SCAN relaxation (27 atoms, 3×3×3 k-mesh, 9 steps): 11 s on 16 vCPUs (AMD EPYC).", "Our DFT code, r²SCAN single point with band energies, 2 runs (27 atoms, 3×3×3 k-mesh): 10 s (bands at 21 k-points) and 14 s (bands at 26 k-points) on 16 vCPUs (AMD EPYC).", "Our DFT code, r²SCAN+SOC single point with band energies (27 atoms, 3×3×3 k-mesh, bands at 10 k-points): 25 s on 16 vCPUs (AMD EPYC).", "Together these used 22 vCPU-minutes."]}}